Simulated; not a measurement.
{"formula": "PtSe2", "space_group": "P-3m1", "property": "an insulator's optical gap, which is its quasiparticle gap less the exciton's binding", "method": {"name": "G₀W₀ with the Wannier–Mott model, starting from the crystal as relaxed in r²SCAN", "program": "dft", "as_run": ["Optical gap by G₀W₀, with the Wannier–Mott model in place of the Bethe–Salpeter equation, in the DFT code, from r²SCAN's states on its structure from r²SCAN. Spin–orbit coupling, phonons and the ions' screening are left out."], "by_quantity": ["optical gap: G₀W₀ and the Wannier–Mott model, for the lowest exciton, which may be dark or indirect; estimated for the indirect exciton, with the direct one at 1.20 eV, and with the binding by the Wannier–Mott model"], "in_general": "The lowest singlet exciton's binding energy is taken off G₀W₀'s gap from r²SCAN. Spin–orbit coupling, phonons and the ions' screening are left out. The result missed 45 measured optical gaps above 3 eV by 0.4 eV on average, against HSE06's 0.8. It averaged 0.3 eV too low above 5 eV. Those tests extrapolated the basis, where this calculation takes the DFT code's correction for it, and their errors needn't hold where compact d or f levels form a band edge. The DFT code calculates the quasiparticle levels and solves the equation. Our own scripts extrapolate both in k-points, apply the DFT code's correction for the incomplete basis, subtract the binding from the gap, and use the Wannier–Mott formula for an exciton that is too wide.", "caveats": ["No parameter was fitted to measurement, but r²SCAN is G₀W₀'s usual start here because it came nearest to measured gaps in tests, which may have included this crystal."]}, "notes": ["Optical gap by G₀W₀, with the Wannier–Mott model in place of the Bethe–Salpeter equation, in the DFT code, from r²SCAN's states on its structure from r²SCAN. Spin–orbit coupling, phonons and the ions' screening are left out."], "caution": "Some of these results are doubtful; see the notes after them.", "values": {"optical_gap_by_G₀W₀_and_the_Wannier–Mott_model_in_eV": "0.81 (estimated for the indirect exciton, with the direct one at 1.20 eV, and with the binding by the Wannier–Mott model)", "energy_of_the_lowest_direct_exciton_by_G₀W₀_and_the_Wannier–Mott_model_in_eV": 1.2, "excess_of_the_least_direct_gap_over_the_band_gap_by_G₀W₀_before_the_exciton_in_eV": 0.39, "binding_energy_of_the_exciton_that_the_optical_gap_counts_in_eV": "0.01 (by the Wannier–Mott model)", "band_gap_by_G₀W₀_before_the_exciton_in_eV": 0.82, "is_found_to_have_a_dark_or_weak_lowest_exciton_with_no_bright_line_within_0.4_eV_(counted_as_no_if_its_brightness_isn't_calculated)": false}, "structure": {"cell": {"a": 3.717, "c": 5.831}, "sites": [["Pt", "1a", 0, 0, 0], ["Se", "2d", "1/3", "2/3", 0.2249]], "relaxed_in": "r²SCAN", "starting_structure": "a measured one from the Crystallography Open Database"}, "notes_on_the_results": {"notes": ["Band gap by G₀W₀: 0.82 eV, indirect, from a point near k = (0.01, 0.09, 0.01) to a point near k = (0, 0.27, 0.32). The least direct gap is 1.21 eV, at a point near k = (0, 0.25, 0.27). Here k is in the reciprocal axes of the conventional cell.", "The bands' curvature at r²SCAN's least direct gap suggests an exciton with a radius of 55 Å, too wide for the equation's k-meshes, so the equation wasn't tried. The Wannier–Mott model stands in, with r²SCAN's masses and an electronic permittivity of 15.07 by perturbation theory. It gives a binding energy of 0.01 eV. The exciton's brightness isn't calculated.", "Optical gap: 0.81 eV, with a numerical error of about 0.25 eV. That error's share from the basis isn't measured for this crystal, but is taken as 40% of G₀W₀'s correction for it, and at least 0.25 eV. The optical gap is an estimate of the indirect exciton's energy. Only the direct exciton is calculated, which lies at 1.20 eV, and the indirect one is taken to be bound as strongly. Light makes an indirect exciton only with a phonon, so absorption begins weakly.", "The compact d levels of Pt converge very slowly with the basis in GW, so where they form a band edge, the gap rests on the DFT code's correction for that basis, and may be off by a few tenths of an eV. But its accuracy isn't established for Pt, where the error may be larger. Spin–orbit coupling changes r²SCAN's gap by under 0.02 eV, which isn't included."], "on_the_method": {"caveats": ["The bands' curvature at r²SCAN's least direct gap suggests an exciton with a radius of 55 Å, too wide for the equation's k-meshes, so the equation wasn't tried. The Wannier–Mott model stands in, with r²SCAN's masses and an electronic permittivity of 15.07 by perturbation theory. It gives a binding energy of 0.01 eV.", "The optical gap is an estimate of the indirect exciton's energy.", "The compact d levels of Pt converge very slowly with the basis in GW, so where they form a band edge, the gap rests on the DFT code's correction for that basis, and may be off by a few tenths of an eV. But its accuracy isn't established for Pt, where the error may be larger."], "uncertainty_of_the_calculation": {"optical gap": "0.25 eV"}}}, "run_times": {"this_calculation": ["G₀W₀@r²SCAN quasiparticle energies with their ground state (3 atoms, 108 k-points, 183 bands, 100 eV screening cutoff): 62 s on 4 vCPUs (AMD EPYC).", "G₀W₀@r²SCAN quasiparticle energies with their ground state (3 atoms, 243 k-points, 183 bands, 100 eV screening cutoff): 3.2 min on 16 vCPUs (Intel Xeon).", "G₀W₀@r²SCAN quasiparticle energies without the basis correction, with their ground state (3 atoms, 243 k-points, 183 bands, 100 eV screening cutoff): 37 s on 4 vCPUs (Intel Xeon).", "G₀W₀@r²SCAN quasiparticle energies with the basis correction, with their ground state (3 atoms, 243 k-points, 131 bands, 100 eV screening cutoff): 41 s on 4 vCPUs (Intel Xeon).", "r²SCAN single point with band energies, 4 runs (3 atoms): from 3 s (450 k-points, bands at 42 k-points) to 4 s (700 k-points, bands at 53 k-points) on 4 vCPUs (AMD EPYC), summing to 13 s.", "r²SCAN DFPT permittivity and Born charges with their ground state (3 atoms, 756 k-points, 2,112-point non-uniform k-mesh for the field's response in a reduced basis): 2.7 min on 16 vCPUs (AMD EPYC).", "r²SCAN+SOC single point with band energies (3 atoms, 243 k-points, with a search for the band edges over many further k-points): 42 s on 4 vCPUs (AMD EPYC).", "Together these used 1.8 vCPU-hours."]}}